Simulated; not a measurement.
{"formula": "IrAuZn2", "space_group": "P4/mmm", "property": "plasma frequency and Fermi velocity", "method": {"name": "r²SCAN", "program": "The DFT code and BoltzTraP2 26.3.1", "known_error": "In our tests on 28 metals, its plasma frequencies missed the measured ones by 13% in the median and were mostly too high, most of all in the magnets Fe and FeSn, at 1.7 and 2.6 times the measured."}, "notes": ["BoltzTraP2 interpolated the bands from 315 irreducible k-points. The sums over the Fermi surface are at 300 K, without spin–orbit coupling. The plasma frequency is Drude's, unscreened. All electrons are taken to have one mean free path λ, which isn't calculated. Correlations that make electrons heavier are left out."], "values": {"plasma_frequency_eV": 4.96, "rms_fermi_velocity_1e5_m_per_s": 7.7, "resistivity_times_mean_free_path_1e-16_ohm_m2": 17.3, "lowest_plasma_frequency_eV": 4.42, "highest_plasma_frequency_eV": 5.88, "resistivity_times_mean_free_path_along_best_axis_1e-16_ohm_m2": 12.0, "resistivity_times_mean_free_path_along_worst_axis_1e-16_ohm_m2": 22.2}, "structure": {"cell": {"a": 4.062, "c": 3.49}, "sites": [["Ir", "1a", 0, 0, 0], ["Au", "1c", 0.5, 0.5, 0], ["Zn", "2e", 0, 0.5, 0.5]], "relaxed_in": "r²SCAN", "starting_structure": "a calculated one from the Alexandria database"}, "ground_state": {"method": "r²SCAN", "program": "dft", "energy_above_hull_meV_per_atom": 7, "magnetic_order": "none"}, "notes_on_the_results": {"notes": ["The plasma frequency is 4.42 eV in the ab plane and 5.88 along c, with a root mean square of 4.96. On their own k-mesh, these sums have 0.23 states per eV and atom at the Fermi level.", "The resistivity times λ is 22.2 × 10⁻¹⁶ Ω m² in the ab plane and 12.0 along c, with a harmonic mean of 17.3."]}, "run_times": {"this_property": ["r²SCAN single point with band energies, 3 runs (4 atoms, 768 k-points): from 10 s (bands at 125 k-points) to 12 s (bands at 320 k-points) on 4 vCPUs (AMD EPYC), summing to 32 s.", "BoltzTraP2, band interpolation and Boltzmann transport, 2 runs (4 atoms, 4 bands): 9 s (125 irreducible k-points) and 10 s (315 irreducible k-points) on 4 vCPUs (Intel Xeon).", "Together these used 3.4 vCPU-minutes."]}}